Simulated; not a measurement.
{"formula": "Ti4AuGaC2", "space_group": "P-6m2", "property": "magnetic ground state among collinear orders", "method": {"name": "r²SCAN", "program": "dft", "known_error": "On metals with no moment on V to Ni or in an f shell in our tests, it told rightly whether a magnet has a net moment or is an antiferromagnet in 4 of 7, gave moments to 7 of 18 that have no magnetic order, and made weak magnets' moments several times too large. Its competing phases and elements may have used any of our builds. Put on one zero, their energies agreed within 0.13 meV per atom in nine of ten, but about one magnetic run in fifty ended in another state."}, "notes": ["The moments are spins alone, and a site's is that within a sphere whose radius is about 0.4 of its atom's shortest bond.", "A label such as Ti2 counts that element's sites, in the structure's order.", "The values with spin–orbit coupling rest on a further run, with no atom moved and the spins started along c. All the others leave it out."], "caution": "Some of these results are doubtful; see the notes after them.", "values": {"magnetic_order": "ferromagnetic", "kind_of_order_is_decided_in_this_method": false, "net_moment_μB_per_formula_unit": 0.38, "magnetisation_T": 0.041, "site_moments_μB": {"Ti2": 0.07}, "spin_polarisation_at_fermi_level_percent": -14, "with_spin_orbit": {"net_spin_moment_μB_per_formula_unit": 0.36}, "without_it_on_the_same_k_points": {"net_spin_moment_μB_per_formula_unit": 0.5}, "list_of_orders": [{"order": "parallel spins", "energy_meV_per_magnetic_atom": 0}, {"order": "no moments", "energy_meV_per_magnetic_atom": 2.2}]}, "structure": {"cell": {"a": 3.065, "c": 13.496}, "sites": [["Ti", "2g", 0, 0, 0.3376], ["Ti", "2h", "1/3", "2/3", 0.1666], ["Au", "1a", 0, 0, 0], ["Ga", "1d", "1/3", "2/3", 0.5], ["C", "2i", "2/3", "1/3", 0.2525]], "relaxed_in": "r²SCAN", "starting_structure": "a calculated one from the Open Quantum Materials Database"}, "ground_state": {"method": "r²SCAN", "program": "dft", "energy_above_hull_meV_per_atom": 27}, "notes_on_the_results": {"notes": ["By their coarse meshes of k-points, the list's energies can be several meV off.", "The polarisation is averaged over about 0.1 eV, and is negative since it favours the minority spin.", "The magnetic order is undecided, since the lowest states are too close to rank with confidence. One of them has no moments, and the values are for another. DFT often gives a metal weak moments that the real one lacks, so this one's may not be real.", "No state is clearly lower than this one, of those found from six collinear starts. The list's distances and energies, per magnetic atom, are from rougher runs with fewer k-points, on the structure relaxed from parallel spins. With the full k-points, and relaxed only where that promised a gain, the best other state lies 2.9 meV per magnetic atom higher. One rougher run, whose opposed spins are slight within the atomic spheres, ended 0.1 meV per magnetic atom below parallel spins, and isn't counted among the other states. The atoms that count as magnetic here are half of the Ti."]}}